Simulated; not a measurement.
{"formula": "BiIn4Te3", "space_group": "I4/mmm", "property": "orbital make-up of the electronic states", "method": {"name": "r²SCAN+rVV10, with Löwdin's projections of the states", "program": "our DFT code", "known_error": "In our tests on 61 crystals, our DFT code and VASP agreed within 0.05 eV on a centre and 1 point on a share nine times in ten, but another choice of orbitals often changes a share by 10 to 60% of itself, and typically moves a centre by 0.1 eV, or by 0.3 for an early metal's d and 0.7 for a metal's p."}, "notes": ["Our DFT code projects the states on free atoms' orbitals, made orthogonal by Löwdin's method, and our own script averages over energy, so counts and shares are approximate.", "A shell's centre is the mean energy of the middle 80% of its filled states, over all its element's atoms, and its marks are the means around their 10% and 90% points. Its count includes its share of the bonds, so a formally empty shell has one too.", "Energies are from the Fermi level, and states are counted down to −17 eV. A shell may have gaps between its marks, so its centre is a mean and needn't be a level. Weight in a distant band can pull a mark far out, and the centre too.", "Densities of states are of both spins, and are converged to about 5%, except beside narrow peaks and in dips. Those at the Fermi level are averaged over about 0.1 eV, so beside a steep edge they take in its tail.", "The rest of the states lies in shells that aren't named, such as most elements' outer s, or in no orbital, as between the atoms.", "These states are calculated without spin–orbit coupling, which would split Bi 6p, In 5p and Te 5p."], "structure": {"cell": {"a": 6.193, "c": 12.381}, "sites": [["Bi", "2a", 0, 0, 0], ["In", "4c", 0, 0.5, 0], ["In", "4e", 0, 0, 0.2505], ["Te", "2b", 0, 0, 0.5], ["Te", "4d", 0, 0.5, 0.25]], "relaxed_in": "r²SCAN+rVV10", "starting_structure": "a calculated one from the Alexandria database"}, "values": {"filled_shells": {"Bi 6s": {"electrons_per_atom": 1.7, "centre_eV": -10.83, "lower_mark_eV": -11.9, "upper_mark_eV": -6.7}, "Bi 6p": {"electrons_per_atom": 3.3, "centre_eV": -2.65, "lower_mark_eV": -6.1, "upper_mark_eV": -0.8}, "In 5s": {"electrons_per_atom": 1.4, "centre_eV": -4.92, "lower_mark_eV": -8.5, "upper_mark_eV": -0.9}, "In 5p": {"electrons_per_atom": 1.6, "centre_eV": null, "lower_mark_eV": null, "upper_mark_eV": -1.1}, "Te 5s": {"electrons_per_atom": 1.7, "centre_eV": -11.59, "lower_mark_eV": -12.5, "upper_mark_eV": -7.4}, "Te 5p": {"electrons_per_atom": 4.3, "centre_eV": -3.24, "lower_mark_eV": -6.1, "upper_mark_eV": -1.2}}, "states_at_the_fermi_level_per_eV_per_atom": 0.35, "mean_states_per_eV_per_atom_in_ranges_from_the_fermi_level": {"−1.5 to 0 eV": 0.42, "−0.3 to 0 eV": 0.31, "0 to 0.3 eV": 0.37, "0 to 1.5 eV": 0.38}, "shares_at_the_fermi_level_percent": {"In 5s": 33, "Te 5p": 27, "In 5p": 24, "Bi 6p": 10, "Te 5s": 2, "Bi 6s": 1, "the rest": 3}, "states_at_the_fermi_level_per_eV_per_atom_of_its_element": {"Bi 6s": 0.023, "Bi 6p": 0.28, "In 5s": 0.23, "In 5p": 0.17, "Te 5s": 0.019, "Te 5p": 0.25}}, "ground_state": {"method": "r²SCAN+rVV10", "program": "our DFT code", "energy_above_hull_meV_per_atom": 26, "magnetic_order": "none"}, "notes_on_the_results": {"notes": ["Part of In 5p lies far down, among the s bands, which pull its lower mark down to −11.8 eV, and can pull its centre too, which comes out at −4.65 eV, so neither is given as a value.", "Within 1.5 eV of the Fermi level the density of states, per eV and atom and averaged over about 0.1 eV, is highest (0.68) at −1.25 eV. Within 1.5 eV of the Fermi level it is lowest (0.25) at −0.55 eV."]}, "run_times": {"this_property": ["Our DFT code, r²SCAN+rVV10 single point with density of states (8 atoms, 7×7×7 k-mesh, 12×12×12 k-mesh for the density of states): 19 s on 16 vCPUs (AMD EPYC)."]}}